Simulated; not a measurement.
{"property": "adsorption energy", "adsorbate": "SiF4", "adsorbate_name": "silicon tetrafluoride", "adsorbate_formula": "F4Si", "surface": "bare CoSi₂(111), ending in a Si–Co–Si trilayer", "series": ["Adsorption of the compounds SiX4 on bare CoSi₂(111), ending in a Si–Co–Si trilayer, changing the ligands", "Adsorption of the compounds MF4 on bare CoSi₂(111), ending in a Si–Co–Si trilayer, changing the central atom M", "Adsorption of SiF4 on bare silicides and aluminides, changing the compound"], "definition": "The energy of the slab with one adsorbate, less those of the relaxed clean slab and the free adsorbate, so that a negative one means binding. It has no zero-point, thermal or spin–orbit term.", "method": "Plane-wave PAW DFT in our DFT code, with a dipole correction and Gaussian smearing of 0.2 eV, extrapolated to none. r²SCAN+rVV10 relaxed the slabs at a cutoff of 570 eV with a shifted 3×3 mesh. rev-vdW-DF2 and vdW-DF2 each relaxed the lowest structure and its references again, with no search of its own (so a looser form may be lower in it) and with the slab scaled to its own lattice, at 510 eV (570 for vdW-DF2). VASP 6.6.1 repeated the main single points at 600 eV, from two starts of the spins and with a free moment. Its slabs had real-space projectors, and each of their starts began with a rough run in RPBE. The free adsorbate is in a box, at Γ with 0.01 eV of smearing. Our DFT code's cutoffs are the middle of a smooth edge, and its single points have its search for lower electronic states. The slab's runs have no spin.", "slab": "The slab was cut from the bulk crystal, with 3 Si–Co–Si trilayers. The lowest is held at the bulk's places. Its cell has 54 Si and 27 Co, and one adsorbate on one side, which is 0.91 per nm².", "search": "The learned potential PET-MAD with D3 and another learned potential proposed poses from 208 starts and 48 further moves. DFT took a few steps in 12 trials, and went on to relax 4. The search was for the whole molecule, and didn't look for its reactions, whose products may lie much lower. Starts were put in contact, so a barrier may lie between the gas and a structure here.", "known_errors": "This sort of face wasn't checked against measurements. On others r²SCAN+rVV10 mostly bound small adsorbates too strongly, with mean errors of 23% for atoms, radicals and CO on bare metals, 31% for other molecules there and 41% on bare conducting compounds. Against the RPA on its own structures, on Cu, Ru, Mo and TiN, r²SCAN+rVV10 bound molecules more strongly by 0.42 eV on average (44%, in 38 cases), and atoms and radicals by 0.45 eV (12%, in 17). rev-vdW-DF2 did so by 21% and 13%. In 70 random cases, two searches that were at least as thorough as this one differed by over 0.05 eV in five (by up to 1.2 eV, or about 50%), and in a sixth only one of them found a minimum with the molecule whole. So a lower structure is missed in a few per cent or more. In 25 cases, 1.3 to 2 times the area moved the energy by 0.02 eV on average (1%), and 0.19 at most. On ten metallic faces two more held layers moved CO's and O's energies by 0.06 eV on average (2%), and by 0.13 at most.", "adsorption_energy_eV": {"r²SCAN+rVV10": -0.25, "rev-vdW-DF2": -0.2, "vdW-DF2": -0.22, "r²SCAN+rVV10 in VASP": -0.26}, "agreement": "The 3 functionals agree on the sign. They span 0.05 eV, or 20% of r²SCAN+rVV10's value.", "lower_product_from_another_start": {"about": "So in r²SCAN+rVV10 the whole adsorbate is at best metastable. The barrier to this wasn't calculated and may be high, and other products may lie lower.", "binding": "It is split into F3Si (bonded to the surface's Co) and F (bonded to the surface's Si). Within the adsorbate 1 Si–F bond opened.", "energy_from_the_same_zero_eV": {"r²SCAN+rVV10": -0.83, "rev-vdW-DF2": -0.65, "vdW-DF2": -0.25}}, "in_r²SCAN+rVV10": {"geometry": {"about": "A bond here is a distance within 0.4 Å of the sum of two covalent radii, or 0.3 Å with H.", "binding": "No atom of it is within bonding distance of the surface, and it has no ordinary hydrogen bond.", "pair_that_comes_nearest_to_a_bond_ang": {"adsorbate Si to surface Co": 4.22}, "height_of_its_lowest_F_over_the_outermost_Si_ang": 3.05, "its_most_changed_bonds_free_and_adsorbed_ang": {"Si–F": [[1.559, 1.561], [1.559, 1.561], [1.559, 1.561], [1.559, 1.56]]}, "largest_move_in_the_slab_but_for_H_ang": {"Si": 0.01}, "shortest_distance_to_its_periodic_images_ang": 8.7}, "parts_of_the_energy_eV": {"straining_the_slab": 0.0, "straining_the_adsorbate": 0.0, "joining_the_two_in_those_shapes": -0.25}, "rVV10's_term_within_the_whole_eV": -0.17, "bader_charges_e": {"net_on_the_adsorbate's_atoms": -0.05}, "dipole_of_the_free_adsorbate_debye": 0.0, "work_function_clean_and_covered_eV": [5.33, 5.33], "d_band_centre_of_the_clean_site_from_the_fermi_level_eV": {"Co": -1.28}, "vibrations": {"about": "Harmonic and unscaled. The slab is fixed. Modes against the surface are rough, and those under 100 cm⁻¹ aren't listed.", "free_per_cm": [1028, 1026, 1025, 790, 381, 380, 380, 260, 259], "adsorbed_per_cm": [1021, 1015, 1015, 785, 377, 377, 368, 258, 258], "change_of_zero_point_energy_on_adsorption_eV": 0.01}, "other_relaxed_structures": [{"binding": "No atom of it is within bonding distance of the surface, and it has no ordinary hydrogen bond.", "energy_from_the_same_zero_eV": -0.21}], "structure": {"about": "In Å, from the slab's nearest atom, with z along the outward normal.", "cell_ang": [[11.259, 0.0, 0.0], [-5.629, 9.75, 0.0], [0.0, 0.0, 25.0]], "adsorbate": ["Si 0.00 -2.16 3.56", "F 1.28 -1.43 3.06", "F 0.00 -2.16 5.12", "F -1.27 -1.42 3.06", "F 0.00 -3.64 3.06"], "nearest_atoms_of_the_slab": ["Si 0.00 0.00 0.00", "Si 1.88 -3.25 0.00", "Si -1.88 -3.25 0.00", "Co 0.00 -2.17 -0.65", "Si 3.75 0.00 0.01", "Si -3.75 0.00 0.01", "Si 0.00 -6.50 0.01", "Co -1.87 1.08 -0.65", "Co 3.76 -2.17 -0.65", "Co 1.88 1.08 -0.65"]}}, "as_the_other_functionals_relaxed_it": {"rev-vdW-DF2": {"lattice_longer_by_percent": 0.8, "distance_from_its_Si_to_Co_ang": 4.35}, "vdW-DF2": {"lattice_longer_by_percent": 3.1, "distance_from_its_F_to_Si_ang": 3.74}}, "orbital_levels_from_the_vacuum_eV": {"about": "An empty level within 1.2 eV of the vacuum is left out.", "r²SCAN+rVV10": {"free_adsorbate": {"highest_filled": -11.15}}}, "runs_below": "They are those on the slab with its adsorbate, and any that ran out of memory. The references' had like inputs, and are left out with their warnings. The first steps were stopped after six on purpose, which our DFT code can call a failure.", "run_times": ["relaxations with a learned potential, and not DFT (86 atoms): 25 s on one shared H100.", "search for poses with the learned potential PET-MAD-S 1.6.0 and D3 (86 atoms): 1,317 s on 16 vCPUs (AMD EPYC).", "r²SCAN+rVV10 first steps from several poses in our DFT code, 4 runs (86 atoms): 422 to 1,349 s each on 8 vCPUs (AMD EPYC, Intel Xeon).", "r²SCAN+rVV10 relaxation in our DFT code, 3 runs (86 atoms): 111 to 197 s each on 8 vCPUs (AMD EPYC).", "r²SCAN+rVV10 forces at displaced structures, for vibrations, in our DFT code (86 atoms): 2,303 s on 8 vCPUs (AMD EPYC).", "r²SCAN+rVV10 single point in our DFT code, 3 runs (86 atoms): 309 to 764 s each on 8 vCPUs (AMD EPYC, Intel Xeon).", "rev-vdW-DF2 relaxation in our DFT code, 2 runs (86 atoms): 286 to 342 s each on 8 vCPUs (Intel Xeon).", "rev-vdW-DF2 single point in our DFT code, 2 runs (86 atoms): 97 to 160 s each on 8 vCPUs (Intel Xeon).", "vdW-DF2 relaxation in our DFT code, 2 runs (86 atoms): 352 to 480 s each on 8 vCPUs (AMD EPYC, Intel Xeon).", "vdW-DF2 single point in our DFT code, 2 runs (86 atoms): 65 to 188 s each on 8 vCPUs (AMD EPYC, Intel Xeon)."]}